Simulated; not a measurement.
{"formula": "La2Zn", "space_group": "P4/mmm", "property": "electric field gradients and quadrupole couplings", "method": {"name": "r²SCAN", "program": "dft", "known_error": "These runs use the DFT code's usual PAW data, as the ground state did."}, "notes": ["The gradients are for atoms at rest. Vzz is the tensor's principal value of largest size. A coupling is the size of eQVzz/h, for the isotope's tabulated quadrupole moment Q (Stone, IAEA, INDC(NDS)-0833, 2021). A site's number counts its element's sites in the structure's order.", "The gradients are those of the magnetic state, whose order, uneven filling of the orbitals or slight distortion can give a site a gradient or an asymmetry that the structure's symmetry forbids. Where it makes a site's atoms differ, the largest is given. An NQR line leaves out the hyperfine field of that order, which would split it.", "The remaining notes are on the crystal's structure and ground state.", "r²SCAN can give a metal moments that are too large, or that the real one lacks, and can choose the wrong order."], "caution": "Some of these results are doubtful; see the notes after them.", "structure": {"cell": {"a": 3.801, "c": 12.651}, "sites": [["La", "1a", 0, 0, 0], ["La", "1d", 0.5, 0.5, 0.5], ["La", "2g", 0, 0, 0.2885], ["Zn", "2h", 0.5, 0.5, 0.148]], "relaxed_in": "r²SCAN", "starting_structure": "a calculated one from the Alexandria database"}, "values": {"sites": {"La1": {"Vzz_1e21_V_per_m2": 5.3, "asymmetry": 0.0, "Vzz_axis": "along c (towards a neighbouring La)", "isotope": "139La", "quadrupole_coupling_size_MHz": 26.4, "highest_NQR_line_MHz": 5.66}, "La2": {"Vzz_1e21_V_per_m2": 2.8, "asymmetry": 0.0, "Vzz_axis": "along c", "isotope": "139La", "quadrupole_coupling_size_MHz": 13.9, "highest_NQR_line_MHz": 2.99}, "La3": {"Vzz_1e21_V_per_m2": 3.51, "asymmetry": 0.0, "Vzz_axis": "along c", "isotope": "139La", "quadrupole_coupling_size_MHz": 17.5, "highest_NQR_line_MHz": 3.74}, "Zn": {"Vzz_1e21_V_per_m2": null}}}, "ground_state": {"method": "r²SCAN", "program": "dft", "energy_above_hull_meV_per_atom": 10, "magnetic_order": "antiferromagnetic"}, "notes_on_the_results": {"notes": ["In 10²¹ V/m², Vzz comes out as −0.15 (asymmetry 0.00) at Zn. That isn't given as a value, since it changes much with the k-points.", "The remaining notes are on the crystal's structure and ground state.", "The crystal lies 10 meV per atom above another structure of this formula, one built by analogy with a form of La₂Mg, in space group I4/mmm."]}, "run_times": {"this_property": ["r²SCAN single point with electric field gradients (12 atoms, 576 k-points, spin-polarised): 3.5 min on 4 vCPUs (Intel Xeon).", "r²SCAN single point with electric field gradients on a coarser k-mesh as a check (12 atoms, 242 k-points, spin-polarised): 4.4 min on 4 vCPUs (Intel Xeon).", "Together these used 32 vCPU-minutes."]}}